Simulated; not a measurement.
{"formula": "HfNb3Zn8", "space_group": "P3m1", "property": "Bader charges", "method": {"name": "r²SCAN, with Bader's analysis of the density", "program": "our DFT code", "known_error": "In our tests on over 100 crystals, our DFT code's and VASP's mean charges of an element differed by 0.01 e in the median, and by about 0.3 e at most, in perchlorates, where our DFT code's match a calculation with all the electrons."}, "notes": ["Sites are numbered by element in the order of the structure's list, and are given only where an element's atoms differ by 0.05 e or more.", "A Bader charge is not an oxidation state: in a salt it's usually smaller, and in an alloy it also counts how the atoms share the space.", "Our own script averages the atoms' charges, and gives any maximum of the density on a bond between two like atoms of a non-metal or metalloid to those atoms.", "Electrons between the atoms, as in an electride, count as an atom's unless the density has a maximum there.", "The values leave out spin–orbit coupling.", "The remaining notes are on the crystal's structure and ground state.", "r²SCAN can give a metal moments that are too large, or that the real one lacks, and can choose the wrong order."], "values": {"mean_charges_e": {"Hf": 1.27, "Nb": 0.63, "Zn": -0.39}, "charges_of_unlike_sites_e": {"Nb1": 0.63, "Nb2": 0.69, "Nb3": 0.56, "Zn1": -0.3, "Zn2": -0.46, "Zn3": -0.42, "Zn4": -0.37}, "mean_basin_volumes_Å3": {"Hf": 15.4, "Nb": 17.1, "Zn": 14.3}}, "structure": {"cell": {"a": 5.069, "c": 8.142}, "sites": [["Hf", "1a", 0, 0, 0], ["Nb", "1a", 0, 0, 0.3664], ["Nb", "1b", "1/3", "2/3", 0.5007], ["Nb", "1b", "1/3", "2/3", 0.859], ["Zn", "1c", "2/3", "1/3", 0.4313], ["Zn", "1c", "2/3", "1/3", 0.9304], ["Zn", "3d", 0.4941, 0.5059, 0.1853], ["Zn", "3d", 0.8386, 0.1614, 0.6784]], "relaxed_in": "r²SCAN", "starting_structure": "a calculated one from the Alexandria database"}, "ground_state": {"method": "r²SCAN", "program": "our DFT code", "energy_above_hull_meV_per_atom": 15, "magnetic_order": "antiferromagnetic"}, "run_times": {"this_property": ["Our DFT code, r²SCAN single point with Bader charges (24 atoms, 300 k-points, spin-polarised): 3.2 min on 16 vCPUs (AMD EPYC)."]}}